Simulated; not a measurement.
{"formula": "HfPd5In2", "space_group": "I4/mmm", "property": "electric field gradients and quadrupole couplings", "method": {"name": "r²SCAN", "program": "our DFT code", "known_error": "In our tests on 74 crystals, 83 quadrupole couplings of various elements lay typically 10% from the measured ones, and within 25% four times in five, though small ones can be far off."}, "notes": ["The gradients are for atoms at rest. Vzz is the tensor's principal value of largest size. A coupling is the size of eQVzz/h, for the isotope's tabulated quadrupole moment Q (Stone, IAEA, INDC(NDS)-0833, 2021). A site's number counts its element's sites in the structure's order.", "Spin–orbit coupling is left out, which can move the gradients at and beside Hf and In. In our tests it moved some heavy elements' by next to nothing, and Bi's in Bi₂Se₃ by over half."], "caution": "Some of these results are doubtful; see the notes after them.", "structure": {"cell": {"a": 4.142, "c": 15.477}, "sites": [["Hf", "2a", 0, 0, 0], ["Pd", "2b", 0, 0, 0.5], ["Pd", "8g", 0, 0.5, 0.1227], ["In", "4e", 0, 0, 0.2564]], "relaxed_in": "r²SCAN", "starting_structure": "a calculated one from the Alexandria database"}, "values": {"sites": {"Hf": {"Vzz_1e21_V_per_m2": -2.49, "asymmetry": 0.0, "isotope": "177Hf", "quadrupole_coupling_size_MHz": 203, "highest_NQR_line_MHz": 43.5}, "Pd1": {"Vzz_1e21_V_per_m2": -8.67, "asymmetry": 0.0, "isotope": "105Pd", "quadrupole_coupling_size_MHz": 138, "highest_NQR_line_MHz": 41.5}, "Pd2": {"Vzz_1e21_V_per_m2": -5.24, "asymmetry": 0.21, "isotope": "105Pd", "quadrupole_coupling_size_MHz": 83.7, "highest_NQR_line_MHz": 24.9}, "In": {"Vzz_1e21_V_per_m2": -6.38, "asymmetry": 0.0, "Vzz_axis": "along c", "isotope": "115In", "quadrupole_coupling_size_MHz": 119, "highest_NQR_line_MHz": 19.9}}}, "ground_state": {"method": "r²SCAN", "program": "our DFT code", "energy_above_hull_meV_per_atom": 46, "magnetic_order": "none"}, "notes_on_the_results": {"notes": ["By Löwdin's projections, In's p orbital along the axis of Vzz holds 0.88 electrons, and the two across it 0.70 each on average. These counts move charge from anions to cations, so they compare only between sites with like neighbours, and to about 0.03 electron. In our tests an imbalance of under 0.2 electron followed the gradient poorly.", "The gradient at Pd1 and Pd2 is what is left of large parts that cancel. In our repeats of gradients over 0.3 × 10²¹ V/m² that passed our other checks, our DFT code's and VASP's sizes differed by over a quarter at 3 of 36 sites of Pd and 12 of 55 of Pt.", "At Hf, Pd1 and Pd2, a coarser mesh of k-points may change the gradient by up to a quarter, or by 0.04 × 10²¹ V/m² where it is small."]}, "run_times": {"this_property": ["Our DFT code, r²SCAN single point with electric field gradients (8 atoms, 3,087 k-points): 17 s on 16 vCPUs (AMD EPYC).", "Our DFT code, r²SCAN single point with electric field gradients (8 atoms, 1,728 k-points): 35 s on 4 vCPUs (AMD EPYC).", "Our DFT code, r²SCAN single point (8 atoms, 800 k-points): 27 s on 4 vCPUs (AMD EPYC).", "Together these used 8.7 vCPU-minutes."]}}